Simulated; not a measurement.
{"formula": "CsHSeO4", "space_group": "P2_1/c", "property": "Seebeck coefficient against doping and temperature", "of": {"carriers": "holes"}, "method": {"name": "Boltzmann equation at a constant relaxation time, on HSE06's bands with spin–orbit coupling, as our own script fitted them to its levels and r²SCAN's", "program": "The DFT code and BoltzTraP2 26.3.1", "known_error": "In our only tests with gaps over 1 eV in r²SCAN, on three oxides and TiCoSb, whose gaps reach 2.2 eV, it fell short of all 14 measured coefficients, typically by a third. Our checks add no k-points between the lines that a note describes, so a value can occasionally be off by several times what they show, above all where many bands cross near an edge, as in a supercell."}, "notes": ["Each mass is that of one parabolic band with as many holes and the same conductivity or Seebeck coefficient.", "The values without an axis are for grains of all orientations side by side. In so low a symmetry the axes are the conductivity's principal ones, which are found anew at each doping and temperature.", "While one sign of carrier conducts, the coefficient depends on how the relaxation time changes with energy, and not on its length. The second set of values has scattering in proportion to the density of states, which in doped crystals missed measurements by more, nearly always falling short, and sometimes had the wrong sign.", "Doping only moves the Fermi level in the static crystal's bands, which is crude at 10²¹ per cm³. Phonon drag and polarons are left out, and whether the crystal can be so doped or so heated isn't calculated.", "The remaining notes are on the crystal's structure and ground state.", "The gap in r²SCAN is typically 20 to 30% too narrow, by our tests."], "caution": "Some of these results are doubtful; see the notes after them.", "structure": {"cell": {"a": 8.008, "b": 8.534, "c": 7.765, "beta": 111.24}, "sites": [["Cs", "4e", 0.2082, 0.1285, 0.2075], ["H", "4e", 0.3915, 0.7065, 0.9656], ["Se", "4e", 0.2548, 0.627, 0.2237], ["O", "4e", 0.1097, 0.734, 0.6396], ["O", "4e", 0.1779, 0.0177, 0.8078], ["O", "4e", 0.3516, 0.5671, 0.0817], ["O", "4e", 0.4358, 0.7097, 0.4003]], "relaxed_in": "r²SCAN", "starting_structure": "a calculated one from the Materials Project"}, "values": {"net_doping_per_cm3": [1e+18, 1e+19, 1e+20, 1e+21], "seebeck_coefficient_microvolt_per_K": {"300 K": [774, 576, 377, 181], "600 K": [826, 628, 429, 230], "900 K": [851, 653, 454, 254]}, "seebeck_coefficient_with_scattering_by_density_of_states_microvolt_per_K": {"300 K": [751, 553, 354, 157], "600 K": [814, 616, 418, 219], "900 K": [844, 646, 447, 248]}, "seebeck_coefficient_by_axis_microvolt_per_K": {"best conducting": {"300 K": [757, 558, 360, 160], "600 K": [802, 604, 405, 204], "900 K": [827, 629, 430, 230]}, "second": {"300 K": [813, 615, 417, 226], "600 K": [860, 661, 463, 263], "900 K": [869, 671, 472, 272]}, "third": {"300 K": [840, 641, 442, 239], "600 K": [877, 679, 480, 281], "900 K": [918, 720, 521, 323]}}, "conductivity_over_relaxation_time_1e18_per_ohm_m_s": {"300 K": [0.0014, 0.014, 0.14, 1.2], "600 K": [0.00076, 0.0076, 0.075, 0.7], "900 K": [0.00053, 0.0053, 0.053, 0.5]}, "conductivity_over_relaxation_time_by_axis_1e18_per_ohm_m_s": {"best conducting": {"300 K": [0.003, 0.029, 0.29, 2.5], "600 K": [0.0014, 0.014, 0.14, 1.2], "900 K": [0.00086, 0.0086, 0.085, 0.78]}, "second": {"300 K": [0.00099, 0.0099, 0.098, 0.92], "600 K": [0.00075, 0.0075, 0.075, 0.73], "900 K": [0.00059, 0.0059, 0.059, 0.58]}, "third": {"300 K": [0.00018, 0.0018, 0.018, 0.19], "600 K": [0.00015, 0.0015, 0.015, 0.15], "900 K": [0.00014, 0.0014, 0.014, 0.14]}}, "fermi_level_below_the_valence_band_top_eV": {"300 K": [-0.19, -0.13, -0.07, -0.01], "600 K": [-0.43, -0.31, -0.19, -0.07], "900 K": [-0.68, -0.5, -0.32, -0.14]}, "conductivity_mass_in_electron_masses": {"300 K": [21, 21, 21, 24], "600 K": [37, 37, 38, 40], "900 K": [53, 53, 53, 56]}, "seebeck_mass_in_electron_masses": {"300 K": [8.8, 8.8, 8.7, 8.1], "600 K": [6.6, 6.6, 6.5, 6.2], "900 K": [5.3, 5.3, 5.3, 5.1]}, "highest_power_factor_over_relaxation_time_1e10_W_per_m_K2_s": {"300 K": 3.9, "600 K": 3.7, "900 K": 3.2}, "doping_at_that_power_factor_per_cm3": {"300 K": 9e+20, "600 K": 1e+21, "900 K": 1e+21}, "seebeck_coefficient_at_that_power_factor_microvolt_per_K": {"300 K": 191, "600 K": 230, "900 K": 254}, "gap_of_these_bands_eV": 5.97}, "ground_state": {"method": "r²SCAN", "program": "dft", "energy_above_hull_meV_per_atom": 0, "magnetic_order": "none"}, "notes_on_the_results": {"notes": ["The holes are so heavy that they may hop rather than move in bands, which the calculation assumes.", "The bands are r²SCAN's, corrected by a fit to HSE06's own levels at 36 k-points. Near the edges the fit misses a point that is left out of it by about 1 meV, on average.", "The bands have a gap of 5.97 eV, against a gap of 4.70 eV in r²SCAN with spin–orbit coupling.", "Within 0.3 eV of their top, the valence bands have maxima at the zone-boundary point k = (0.5, 0, 0) (one valley), at Γ (one valley, 0.03 eV lower), at the zone-boundary point k = (0, 0, 0.5) (one valley, 0.04 eV lower), at the zone-boundary point k = (0.5, 0, −0.5) (one valley, 0.08 eV lower) and further off at other points. Here k is in the reciprocal axes of the conventional cell. Valleys with a barrier of under 15 meV between them count as one. Where two bands cross, the interpolation can make the crossing look like a valley.", "The sums count the calculated bands' states within 1.2 eV of the band edges, with BoltzTraP2's limit on the Fermi function's argument (fd._FD_XMAX) set to 60. For the second set, our script finds the mean squared velocity at each energy in bins of 0.005 meV, on up to eight randomly shifted k-meshes.", "BoltzTraP2 interpolated the bands from 340 k-points that symmetry leaves distinct, and misses further points near the edges by about 1 meV. The crystal's lattice planes lie up to 8.5 Å apart, so each k-point near a band edge was put on a line of 12 across the zone, at right angles to those planes. As a check, the sums were repeated with lines of half as many, and with a Fourier series that is smoother from one line to the next, each time with other random shifts. That changes the given tables of Seebeck coefficients and conductivities by 2% or less, with a coefficient's size taken as at least 86 μV/K and at most 500.", "The highest power factor is sought among the dopings of 10¹⁷ to 10²¹ per cm³ that give the coefficient the carriers' own sign, and leave the Fermi level within 0.5 eV of the gap. At 600 and 900 K it is still rising at one of those limits."]}, "run_times": {"this_property": ["r²SCAN+SOC single point with band energies, 5 runs (28 atoms, 3×3×3 k-mesh): from 27 s (bands at 6 k-points) to 1.7 min (bands at 74 k-points) on 16 vCPUs (Intel Xeon), summing to 5.7 min.", "Gaussian-process model of a hybrid's correction to the bands, 3 runs: 1 s each on 4 vCPUs (AMD EPYC), summing to 3 s.", "HSE06+SOC single point with band energies, 4 runs (28 atoms, 8 k-points, light settings): from 1.8 min (bands at 6 k-points) to 4.2 min (bands at 9 k-points) on 32 vCPUs (Intel Xeon), summing to 12 min.", "r²SCAN+SOC single point with band energies, 3 runs (28 atoms, 3×3×3 k-mesh): from 69 s (bands at 80 k-points) to 6.2 min (bands at 79 k-points) on 16 vCPUs (Intel Xeon), summing to 10 min.", "BoltzTraP2, band interpolation and Boltzmann transport, 3 runs (28 atoms, 23 bands): from 20 s (340 irreducible k-points) to 24 s (232 irreducible k-points) on 4 vCPUs (AMD EPYC), summing to 67 s.", "BoltzTraP2, band interpolation and search for valleys (28 atoms, 23 bands, 107 irreducible k-points): 3 s on 4 vCPUs (AMD EPYC).", "Together these used 11 vCPU-hours."]}}